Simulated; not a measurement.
{"formula": "Cs2LaNp3O12", "space_group": "C2/m", "property": "altermagnetism and spin splitting", "method": {"name": "r²SCAN+U (U = 1 eV on Np)", "program": "dft", "known_error": "Its classing of a given order agreed with a second analysis for all 137 antiferromagnets in our tests, and r²SCAN overstated the largest splitting by 40% in the one metal that we set against photoemission (Yang et al., arXiv:2405.12575)."}, "notes": ["These values belong to the calculated collinear order, which may well not be the real one, and another order would have others.", "The remaining notes are on the crystal's structure and ground state.", "The moments on neptunium are the spins alone, without the orbital moment, which opposes the spin and is usually as large or larger. The real moments on neptunium, and their order, may be quite different, or they may vanish.", "With spin–orbit coupling a gap in r²SCAN+U is usually too narrow, so it needn't be nearer the real one than the gap without.", "r²SCAN+U can choose the wrong magnetic order, or give one to a crystal that really has none.", "With a U, an order of the f orbitals can distort a crystal far more than it really does."], "structure": {"cell": {"a": 13.222, "b": 8.04, "c": 7.763, "beta": 122.06}, "sites": [["Cs", "4i", 0.3864, 0, 0.6219], ["La", "2a", 0, 0, 0], ["Np", "2c", 0, 0, 0.5], ["Np", "4e", 0.25, 0.25, 0], ["O", "4i", 0.0875, 0, 0.3669], ["O", "4i", 0.301, 0, 0.0789], ["O", "8j", 0.1078, 0.183, 0.6954], ["O", "8j", 0.1396, 0.2265, 0.0873]], "relaxed_in": "r²SCAN+U (U = 1 eV on Np)", "starting_structure": "a calculated one from the Alexandria database"}, "values": {"is_altermagnet": true, "largest_spin_moment_within_a_sphere_μB": 0.96, "wave_type": "d", "mean_splitting_in_the_top_1_eV_of_filled_states_eV": 0.016, "mean_splitting_in_the_bottom_1_eV_of_empty_states_eV": 0.019, "largest_splitting_in_those_filled_states_eV": 0.085, "is_clearly_below_other_sorts_of_order": false, "best_other_order_less_best_altermagnet_meV_per_magnetic_atom": -0.1}, "ground_state": {"method": "r²SCAN+U", "program": "dft", "energy_above_hull_meV_per_atom": 22, "magnetic_order": "antiferromagnetic"}, "notes_on_the_results": {"notes": ["In the calculated order, spins are opposed in all of the Np2–Np2 pairs at 4.02 Å. An element's sites are numbered as they come in the structure. The real crystal's pattern can be another.", "It is an altermagnet, of d-wave type. No translation or inversion takes one spin's atoms to the other's, but a twofold rotation does. So the two spins' bands are split, with a sign that changes across two surfaces through Γ. Of the orders that were searched, the best that isn't an altermagnet lies within 0.5 meV per magnetic atom of it, which is too close to rank. That compares the best order of each sort on the structure and k-points of the search's rougher runs, and so leaves out what each gains by relaxing. An order that alternates from cell to cell is no altermagnet. For each of the 5 distinct ways to double the cell, the one that is most like this order was also run, with no atom moved from this order's own relaxed structure. The lowest of those, which alternates across the (2 0 −1) planes, lies within 0.5 meV per magnetic atom of it, which is too close to rank. The energy that is given for the best other order counts the lowest of the doubled cells too.", "The splittings leave out spin–orbit coupling, and are between each band and the same band of the other spin at its k-point. A mean splitting is over a mesh of 251 k-points that is skewed to keep off the planes where symmetry allows no splitting. The largest splitting found in the top 1 eV of the filled states is 0.085 eV, between −0.72 and −0.64 eV from the valence top, at a point near k = (0.9, 0.31, −0.57). Bands are paired in order of energy, which understates a splitting where they cross. Here k is in the reciprocal axes of the conventional cell.", "Its class and wave type belong to the distorted crystal, and can be others in space group R-3m, with which the relaxation began.", "The remaining notes are on the crystal's structure and ground state.", "The crystal's relaxation began in space group R-3m with 18 atoms in the primitive cell, and didn't keep that symmetry."]}, "run_times": {"this_property": ["r²SCAN+U single point with band energies (18 atoms, 5×5×5 k-mesh, bands at 125 k-points, spin-polarised): 1.8 min on 16 vCPUs (Intel Xeon).", "r²SCAN+U single point, 6 runs (spin-polarised): from 31 s (18 atoms, 4×4×4 k-mesh) to 4.3 min (36 atoms, 32 k-points) on 16 vCPUs, summing to 18 min.", "Together these used 5.2 vCPU-hours."]}}